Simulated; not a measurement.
{"formula": "Rb3PaSn2Te6", "space_group": "C2/m", "property": "Mössbauer parameters", "of": {"nucleus": "119Sn"}, "method": {"name": "r²SCAN+rVV10", "program": "dft", "known_error": "In our tests its isomer shifts missed 27 measured ones by 0.12 mm/s on average, and its splittings were typically a quarter off, and too large for tin(II)."}, "notes": ["The parameters are for atoms at rest. Velocities are for the γ ray of 23.87 keV. The splitting has the sign of eQVzz, for the excited level's tabulated quadrupole moment Q of −132 mb (Stone, IAEA, INDC(NDS)-0833, 2021).", "The isomer shift is against CaSnO₃ or SnO₂, from the density at the nucleus by a straight line that is fitted to the measured shifts of 27 sites. How well it ranks similar crystals hasn't been tested.", "Spin–orbit coupling is left out, which can move the gradients at and beside Pa, Sn and Te. In our tests it moved some heavy elements' by next to nothing, and Bi's in Bi₂Se₃ by over half.", "The remaining notes are on the crystal's structure and ground state.", "Few compounds of Pa have been made, so a missing competing phase is likelier than usual.", "Without spin–orbit coupling, a narrow gap in r²SCAN+rVV10 of a compound of Sb, Te, Hg or Tl can be too wide as well as too narrow.", "With spin–orbit coupling a gap in r²SCAN+rVV10 is usually too narrow, so it needn't be nearer the real one than the gap without."], "structure": {"cell": {"a": 7.99, "b": 13.821, "c": 8.671, "beta": 107.8}, "sites": [["Rb", "2a", 0, 0, 0], ["Rb", "4g", 0, 0.3262, 0], ["Pa", "2d", 0, 0.5, 0.5], ["Sn", "4h", 0, 0.1653, 0.5], ["Te", "4i", 0.2504, 0, 0.7015], ["Te", "8j", 0.2247, 0.3411, 0.6985]], "relaxed_in": "r²SCAN+rVV10", "starting_structure": "a calculated one from the Alexandria database"}, "values": {"sites": {"Sn": {"isomer_shift_mm_per_s": 3.66, "quadrupole_splitting_mm_per_s": 0.14, "Vzz_1e21_V_per_m2": -1.69, "asymmetry": 0.13, "Vzz_axis": "at 56° to its shortest bond (to Te)"}}}, "ground_state": {"method": "r²SCAN+rVV10", "program": "dft", "energy_above_hull_meV_per_atom": 0, "magnetic_order": "none"}, "notes_on_the_results": {"notes": ["By Löwdin's projections, Sn's valence shell holds 1.91 s and 1.85 p electrons, of which the p orbital along the axis of Vzz holds 0.65 electrons, and the two across it 0.60 each on average. These counts move charge from anions to cations, so they compare only between sites with like neighbours, and to about 0.03 electron. In our tests an imbalance of under 0.2 electron followed the gradient poorly. In a few test crystals an s electron was worth about +3.6 mm/s of shift, and a p electron −0.4."]}, "run_times": {"this_property": ["r²SCAN+rVV10 single point with electric field gradients (12 atoms, 100 k-points): 22 s on 16 vCPUs (Intel Xeon).", "r²SCAN+rVV10 single point (12 atoms, 100 k-points): 12 s on 16 vCPUs (AMD EPYC).", "Together these used 9.1 vCPU-minutes."]}}